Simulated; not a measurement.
{"formula": "Ca2BiTaO6", "space_group": "P2_1/m", "property": "relaxed structure and formation energy", "method": {"name": "r²SCAN", "program": "dft", "known_error": "On oxides and halides in our tests, it missed measured formation enthalpies by 0.07 eV per atom and volumes by 1% on average. Its competing phases and elements may have used any of our builds. Put on one zero, their energies agreed within 0.13 meV per atom in nine of ten, but about one magnetic run in fifty ended in another state."}, "notes": ["A learned potential took the relaxation's first steps, and DFT finished it. No distortion of lower symmetry was looked for, except any that an order of spins or orbitals brings, so the crystal may be unstable against one.", "The values with spin–orbit coupling rest on a further run, with no atom moved. All the others leave it out. In our tests on four compounds of Pb, formation energies lay 0.12 eV per atom below measured enthalpies on average without the coupling, and 0.03 below with it.", "The hull is built from a list of measured and predicted phases of these elements, in the same method. Most of those were relaxed by a learned potential and then loosely by DFT, which in a few left the potential's cell as it was.", "In our tests the cohesive energies of 22 transition metals missed by 0.4 eV per atom on average, and a compound carries its elements' errors in proportion.", "Without spin–orbit coupling, which lowers free atoms of Tl, Pb, Bi and Po, the cohesive energy is too high.", "A label such as Ca1 counts that element's sites, in the structure's order.", "The formation energy is relative to fcc Ca, rhombohedral Bi, bcc Ta and O₂ molecules.", "Our list of phases has no other structure of this formula, so none was compared.", "The relaxed crystal is itself among the listed phases, one from the Materials Project.", "With spin–orbit coupling a gap in r²SCAN is usually too narrow, so it needn't be nearer the real one than the gap without."], "structure": {"cell": {"a": 5.725, "b": 8.021, "c": 5.937, "beta": 90.98}, "sites": [["Ca", "2e", -0.0005, 0.25, 0.5546], ["Ca", "2e", 0.5105, 0.25, 0.0554], ["Bi", "2a", 0, 0, 0], ["Ta", "2d", 0.5, 0, 0.5], ["O", "2e", 0.1458, 0.25, 0.9225], ["O", "2e", 0.3986, 0.25, 0.4542], ["O", "4f", 0.211, 0.5579, 0.6606], ["O", "4f", 0.344, 0.5566, 0.2117]], "relaxed_in": "r²SCAN", "before_relaxation": {"source": "a calculated one from the Alexandria database", "space_group": "P2_1/m", "cell": {"a": 5.783, "b": 8.119, "c": 5.975, "beta": 91.03}, "sites": [["Ca", "2e", 0.0009, 0.25, 0.552], ["Ca", "2e", 0.5079, 0.25, 0.0529], ["Bi", "2a", 0, 0, 0], ["Ta", "2d", 0.5, 0, 0.5], ["O", "2e", 0.1434, 0.25, 0.9218], ["O", "2e", 0.3992, 0.25, 0.4546], ["O", "4f", 0.211, 0.558, 0.6604], ["O", "4f", 0.3443, 0.5559, 0.2108]]}}, "values": {"formation_energy_eV_per_atom": -2.72, "energy_above_hull_meV_per_atom": 108, "cohesive_energy_eV_per_atom": 5.86, "band_gap_eV": 2.03, "gap_is_direct": false, "least_direct_gap_eV": 2.09, "density_g_per_cm3": 6.9, "volume_Å3_per_atom": 13.63, "magnetic_order": "none", "formation_energy_with_spin_orbit_eV_per_atom": -2.669, "band_gap_with_spin_orbit_eV": 1.6, "least_direct_gap_with_spin_orbit_eV": 1.73, "dimensions_of_bonding": 3, "is_polar": false, "nearest_neighbours_Å": {"Ta–O": 1.97, "Bi–O": 2.22, "Ca–O": 2.22}, "neighbours": {"Ca1 and Ca2": "8 O (4 at 2.22 to 2.46 and 4 at 2.77 to 2.88 Å)", "Bi": "6 O (2 at 2.22, 2 at 2.36 and 2 at 2.41 Å) [BiO₆ octahedron, angles 79 to 101°]", "Ta": "6 O (2 at 1.97, 2 at 1.98 and 2 at 2.10 Å) [TaO₆ octahedron, angles 87 to 93°]", "O1": "2 Ca at 2.22 and 2.33 Å and 2 Bi at 2.22 Å", "O2": "2 Ta at 2.10 Å (145° apart) and 2 Ca at 2.37 and 2.46 Å", "O3 and O4": "1 Ta at 1.97 to 1.98 Å, 3 Ca (1 at 2.32 to 2.38 and 2 at 2.77 to 2.88 Å) and 1 Bi at 2.36 to 2.41 Å"}, "shortest_distances_of_other_pairs_Å": {"Ca–Ta": 3.32, "Ca–Bi": 3.32}, "lowest_mixture_of_other_formulas": [{"formula": "Ca4Ta2O9", "space_group": "P2_1/c", "share_of_atoms": 0.562, "formation_energy_eV_per_atom": -3.342, "structure_is_from": "the Materials Project"}, {"formula": "CaBi2O4", "space_group": "C2/c", "share_of_atoms": 0.263, "formation_energy_eV_per_atom": -1.875, "structure_is_from": "the Materials Project"}, {"formula": "CaBi2Ta2O9", "space_group": "Cmc2_1", "share_of_atoms": 0.175, "formation_energy_eV_per_atom": -2.607, "structure_is_from": "the Materials Project"}], "energy_above_that_mixture_meV_per_atom": 108}, "notes_on_the_results": {"notes": ["Through its 8 O, Ca1 shares faces with 2 Bi, edges with 4 Ca and 4 Ta, and corners with 6 Ca and 2 Bi. Through its 8 O, Ca2 shares faces with 2 Ta, edges with 4 Ca and 4 Bi, and corners with 6 Ca and 2 Ta. Through its 6 O, Bi shares faces with 2 Ca, edges with 4 Ca, and corners with 2 Ca, 2 Bi (Bi–O–Bi 129°) and 4 Ta. Through its 6 O, Ta shares faces with 2 Ca, edges with 4 Ca, and corners with 2 Ca, 4 Bi and 2 Ta (Ta–O–Ta 145°).", "No moments survive from a start with parallel spins.", "The band gap is indirect, from the zone-boundary point k = (0, 0, 0.5) to the zone-boundary point k = (0.5, 0, 0). The least direct gap lies at the zone-boundary point k = (0, 0, 0.5). Here k is in the reciprocal axes of the conventional cell.", "Without spin–orbit coupling, a wide gap in r²SCAN of an oxide of Bi is typically within about 10% of the measured edge of absorption."]}, "run_times": {"relaxation_and_ground_state": ["The learned potential PET-MAD, first guess at the structure, which DFT may not use (20 atoms): 18 s on 4 vCPUs (AMD EPYC).", "r²SCAN single point, 2 runs (20 atoms): 13 s (24 k-points) and 32 s (36 k-points, spin-polarised) on 4 vCPUs (Intel Xeon).", "r²SCAN single point (20 atoms, 150 k-points): 6 s on 16 vCPUs (AMD EPYC).", "r²SCAN relaxation (20 atoms, 36 k-points, 5 steps): 8 s on 16 vCPUs (Intel Xeon).", "r²SCAN single point with band energies (20 atoms, 36 k-points, bands at 98 k-points): 15 s on 16 vCPUs (Intel Xeon).", "r²SCAN single point with band energies (20 atoms, 36 k-points, bands at 21 k-points): 25 s on 4 vCPUs (Intel Xeon).", "r²SCAN+SOC single point with band energies, 2 runs (20 atoms, 24 k-points): 10 s (bands at 12 k-points) and 16 s (with a search for the band edges over many further k-points) on 16 vCPUs.", "Together these used 21 vCPU-minutes."]}}